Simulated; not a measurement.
{"formula": "Sr2RhPt3Bi4", "space_group": "P-4m2", "property": "optical response and colour of a metal", "method": {"name": "r²SCAN+rVV10", "program": "dft", "known_error": "In our tests on 21 metals, its reflectance near 633 nm missed the measured one by 4 percentage points in the median, but by 19 to 28 in copper, TiN and AuAl₂, and in an earlier test by 38 in VN."}, "notes": ["The spectrum is that of independent particles, without local fields or spin–orbit coupling. The free electrons' damping isn't calculated, but taken as 0.1 eV. The transitions between bands are smeared by 0.1 eV, and their lifetimes, which would smooth peaks and dips, are left out.", "A reflectance is a flat surface's at normal incidence, and the colour is that of its mirror reflection in daylight. They and ε are means over polarisations. The film is free-standing and has that mean ε, and the sunlight is AM1.5G. The sphere is far smaller than the wavelength, and a value for a range is a mean over photon energy.", "The lowest plasmon is taken as the first energy at which ε₁ rises through zero with an ε₂ under 2, or under 5 if that zero is sharp. The strongest peak of energy loss can lie far higher. Over 8 eV ε₁ often grazes zero, so the plasmon can be many eV wide, and another zero could have counted. Its energy hasn't been tested against measurement."], "values": {"unscreened_plasma_energy_of_free_electrons_eV": 3.93, "least_unscreened_plasma_energy_over_polarisations_eV": 2.26, "polarisation_of_plasmon_and_onset": "across c", "lowest_plasmon_eV": 12.06, "interband_onset_eV": null, "reflectance_percent": {"450 nm": 38, "550 nm": 46, "633 nm": 49, "650 nm": 50}, "permittivity_at_633_nm": {"ε1": -1.7, "ε2": 13}, "interband_ε2": {"0.5 eV": 61, "0.75 eV": 31, "1 eV": 26, "1.25 eV": 20, "1.5 eV": 17, "2 eV": 12, "3 eV": 10, "5 eV": 8.4}, "plasmonic_quality_−ε1/ε2_at_633_nm": 0.14, "colour_CIELAB": {"L*": 73, "a*": 3, "b*": 8, "C*": 9}, "sunlight_absorbed_by_an_opaque_piece_percent": 44, "daylight_through_a_10_nm_film_percent": 39, "width_of_hyperbolic_range_eV": 0.0, "absorption_of_a_small_sphere_in_water_um2_per_um3": {"400 to 700 nm": 22, "700 to 1350 nm": 7.5}, "mean_interband_ε2_from_800_to_2500_nm": 28}, "structure": {"cell": {"a": 4.817, "c": 10.756}, "sites": [["Sr", "2g", 0, 0.5, 0.2376], ["Rh", "1a", 0, 0, 0], ["Pt", "1b", 0.5, 0.5, 0], ["Pt", "2g", 0, 0.5, 0.6295], ["Bi", "1c", 0.5, 0.5, 0.5], ["Bi", "1d", 0, 0, 0.5], ["Bi", "2g", 0, 0.5, 0.8796]], "relaxed_in": "r²SCAN+rVV10", "starting_structure": "a calculated one from the Alexandria database"}, "ground_state": {"method": "r²SCAN+rVV10", "program": "dft", "energy_above_hull_meV_per_atom": 72, "magnetic_order": "none"}, "notes_on_the_results": {"notes": ["The free electrons' plasma energy is 3.93 eV (4.5 across c and 2.3 along c). The plasmon is given for light polarised across c, where the crystal conducts best. That polarisation's ε₁ first rises through zero at 2.39 eV, but with an ε₂ of 8.4 that is too damped to count as a plasmon. The lowest zero that is sharp, or has little loss, is the plasmon at 12.06 eV.", "Up to 8 eV, the mean ε₂ of the transitions between bands has a local peak of 9.2 at 4.5 eV. For light polarised across c, the ε₂ of the transitions between bands is already over 1 at 0.3 eV, the lowest energy that is looked at, so no onset is given. A clear window, in which it stays under 1 just above the plasmon, is looked for only where the plasmon lies under 5 eV.", "At 633 nm, by axis, ε is −2.7 + 12i across c and 0.26 + 14i along c. Depending on the polarisation, it reflects 50% across c and 47% along c, a contrast of 4 points by the unrounded values.", "The absorption of a small sphere of it in water has no strong, clear peak between 0.5 and 5 eV, but rises to 50 μm² per μm³ by 5 eV. The sphere's plasmon needs ε₁ near −3.5 and a small ε₂.", "From 6.23 eV to 6.89 eV, ε₁ is negative for one polarisation and positive for another, and that is the widest of several such stretches. But to count as hyperbolic it has to be larger in size than ε₂ in both, and no such range is 0.05 eV wide. Within that stretch it comes nearest at 6.36 eV, where ε is −1.1 + 6.1i across c and 0.61 + 5.6i along c."]}, "run_times": {"this_property": ["r²SCAN+rVV10 single point with independent-particle optics (10 atoms, 256 k-points, 128-point k-mesh for the optics, 178 bands, k·p interpolation between the k-points): 3.5 min on 4 vCPUs (Intel Xeon)."]}}